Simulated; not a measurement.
{"formula": "CeO2", "space_group": "Fm-3m", "property": "relaxed structure and ground state", "method": {"name": "rVV10", "program": "VASP 6.6.1", "in_general": "The crystal is relaxed with density functional theory in VASP, a plane-wave PAW code, using rVV10, a nonlocal van der Waals functional, with spin. DFT starts from a learned potential's guess (PET-MAD or PET-OMat) where that lies near the starting structure, and from the starting structure too where the guess goes far. A few collinear magnetic orders are tried wherever a moment survives, and the relaxation keeps the starting symmetry unless such an order lowers it. All this is at 0 K, for perfectly ordered crystals, without zero-point energy, spin–orbit coupling or a Hubbard U. VASP gives the energies, forces and stresses, and our own optimiser moves the atoms and the cell, with the stress corrected for the finite cutoff."}, "values": {"volume_Å3_per_atom": 13.9, "density_g_per_cm3": 6.86, "formation_energy_eV_per_atom": -3.674, "band_gap_eV": 1.78, "least_direct_gap_eV": 1.86, "magnetic_order": "none"}, "structure": {"cell": {"a": 5.504}, "sites": [["Ce", "4a", 0, 0, 0], ["O", "8c", 0.25, 0.25, 0.25]], "relaxed_in": "rVV10", "starting_structure": "a measured one from the Crystallography Open Database", "before_relaxation": {"space_group": "Fm-3m", "cell": {"a": 5.41}, "sites": [["Ce", "4a", 0, 0, 0], ["O", "8c", 0.25, 0.25, 0.25]]}}, "measured": ["Measured at 295 K: a = 5.410 Å (Artini et al., Inorganic Chemistry, 2015; COD 4343161). The relaxed volume is 5.3% larger."], "notes_on_the_results": {"notes": ["Relaxed CeO₂: space group Fm-3m, 3 atoms in the primitive cell, 13.90 Å³ per atom, 6.86 g/cm³", "Neighbours: Ce has 8 O at 2.38 Å [CeO₈ cube]. O has 4 Ce at 2.38 Å. The shortest Ce–Ce distance is 3.89 Å.", "Formation energy: −3.674 eV per atom, from fcc Ce (space group Fm-3m) and O₂ molecules.", "Magnetism: no moments survive from a start with parallel spins.", "Band gap (rVV10): 1.78 eV, indirect, from a point near k = (0.53, 0.53, 0) to L. The least direct gap is 1.86 eV, at a point near k = (0.56, 0.56, 0). Here k is in the reciprocal axes of the conventional cell."]}, "run_times": {"this_calculation": ["VASP, rVV10 single point, 2 runs (3 atoms): 17 s (8×8×8 k-mesh) and 20 s (5×5×5 k-mesh, spin-polarised, light settings) on 16 vCPUs (AMD EPYC).", "The learned potential PET-OMat, finite-difference Hessian to precondition DFT's relaxation (3 atoms): 7 s on 4 vCPUs (AMD EPYC).", "VASP, rVV10 relaxation (3 atoms, 5×5×5 k-mesh, 3 steps): 22 s on 16 vCPUs (AMD EPYC).", "VASP, rVV10 single point with band energies (3 atoms, 6×6×6 k-mesh, bands at 91 k-points): 28 s on 16 vCPUs (AMD EPYC).", "Together these used 24 vCPU-minutes."]}}